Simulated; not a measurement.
{"formula": "MoPt2", "space_group": "Immm", "property": "shifts of the vibrations at Γ with pressure", "method": {"name": "harmonic modes at Γ, from force constants by perturbation theory in r²SCAN, in cells with 2% less and more volume, with the shape and atoms relaxed", "program": "The DFT code, with our own scripts for the modes and their slopes", "known_error": "In our only test on a metal, Sb, the slope was nearly twice the measured one, while in 14 insulators without moments, half of 62 measured slopes, all under 10 cm⁻¹ per GPa, were met within 0.4."}, "notes": ["A Grüneisen parameter is −d ln ν/d ln V, and a slope is that times the frequency over the bulk modulus, both at zero pressure and 0 K.", "In our tests, two codes' Grüneisen parameters differed by up to 0.15 for lines above 170 cm⁻¹, and mostly by up to 0.4 for those from 90 to 150, and none under 90 was compared. For a line near 90 cm⁻¹ that pressure softens fast, they were −5.9 and −4.4.", "The k-points can move a metal's low modes far: in our tests a denser mesh raised one by half in one metal, and made a large imaginary one real in another.", "Wavevectors q are in the reciprocal axes of the conventional cell.", "The values leave out spin–orbit coupling."], "caution": "Some of these results are doubtful; see the notes after them.", "structure": {"cell": {"a": 2.761, "b": 3.952, "c": 8.308}, "sites": [["Mo", "2a", 0, 0, 0], ["Pt", "4i", 0, 0, 0.3367]], "relaxed_in": "r²SCAN", "starting_structure": "a calculated one from the Materials Project"}, "values": {"highest_mode_slope_cm-1_per_GPa": 1.3, "highest_mode_gruneisen_parameter": 2.16, "least_gruneisen_parameter_of_modes_from_50_cm-1": 2.16, "modes": [{"frequency_cm-1": 109, "symmetry": "B2g", "allowed_in": "Raman", "gruneisen_parameter": 2.3, "slope_cm-1_per_GPa": 0.9, "kinetic_energy_and_motion": "Pt 100%"}, {"frequency_cm-1": 146, "symmetry": "B3u", "allowed_in": "infrared", "gruneisen_parameter": 2.3, "slope_cm-1_per_GPa": 1.1, "kinetic_energy_and_motion": "Mo 80%, Pt 20%"}, {"frequency_cm-1": 159, "symmetry": "B1u", "allowed_in": "infrared", "gruneisen_parameter": 3.9, "slope_cm-1_per_GPa": 2.1, "kinetic_energy_and_motion": "Mo 80%, Pt 20%"}, {"frequency_cm-1": 160, "symmetry": "B3g", "allowed_in": "Raman", "gruneisen_parameter": 2.7, "slope_cm-1_per_GPa": 1.5, "kinetic_energy_and_motion": "Pt 100%"}, {"frequency_cm-1": 178, "symmetry": "B2u", "allowed_in": "infrared", "gruneisen_parameter": 3.14, "slope_cm-1_per_GPa": 1.9, "kinetic_energy_and_motion": "Mo 80%, Pt 20%"}, {"frequency_cm-1": 182, "symmetry": "Ag", "allowed_in": "Raman", "gruneisen_parameter": 2.16, "slope_cm-1_per_GPa": 1.3, "kinetic_energy_and_motion": "Pt 100%"}], "bulk_modulus_GPa": 294, "percent_change_of_axes_for_1_percent_of_volume": {"a": 0.35, "b": 0.31, "c": 0.34}}, "ground_state": {"method": "r²SCAN", "program": "dft", "energy_above_hull_meV_per_atom": 0, "magnetic_order": "none"}, "notes_on_the_results": {"notes": ["If it's really a metal, free electrons largely hide the infrared lines.", "Its harmonic spectrum, by frozen waves, has a mode of 100i cm⁻¹ at q = (1/2, 1/2, 0), so the crystal may distort at 0 K, and all of this is for the undistorted structure."]}, "run_times": {"this_property": ["r²SCAN relaxation in a fixed cell, 8 runs (3 atoms, 4,608 k-points): from 10 s (1 step) to 21 s (3 steps) on 16 vCPUs (AMD EPYC), summing to 2.1 min.", "r²SCAN DFPT Γ-point phonons with their ground state, 3 runs (3 atoms, 4,608 k-points): 2.4 to 3.5 min each on 16 vCPUs (AMD EPYC), summing to 9.2 min.", "Together these used 3.0 vCPU-hours."]}}